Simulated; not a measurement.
{"formula": "La3AlO6", "space_group": "Cmc2_1", "property": "point defect", "of": {"defect": "Mg on Al's site"}, "method": {"name": "DD-RSH-CAM supercell at one k-point, with the atoms held where r²SCAN left them after a search in PBEsol, and corrected for its size", "program": "VASP 6.6.1, with our DFT code for the band gap and the permittivities, and pydefect 0.10.1 for the correction", "known_error": "Four deep acceptors' levels were 0.4 to 1.2 eV deeper than measured."}, "notes": ["Charges from +1 to −1 were calculated, in a supercell of 80 atoms whose images lie 10.9 Å apart. There, at one mean-value k-point, away from Γ, VASP relaxed ten defect structures with PBEsol, and then, with r²SCAN, the best at each charge that the defect held. A relaxation stops, often at its first step in the second functional, once it is predicted to gain under 4 meV more in the first or 8 meV in the second, and that gain is counted. One that runs out of steps may have up to 50 meV left. The size correction (after Kumagai and Oba) uses a static permittivity of 16.1 to 18.8 by axis.", "This Mg has no valence electron left to give once the defect's charge is −1, so at +1 the further holes are on the host's atoms. Only the nearest neighbours are listed, so longer bonds may be left out.", "The remaining notes are on the crystal's structure and ground state.", "The gap in r²SCAN is typically 20 to 30% too narrow, by our tests."], "caution": "Some of these results are doubtful; see the notes after them.", "values": {"host_band_gap_eV": 7.16, "stable_charges": [1, 0, -1], "transition_levels": [{"charges": "+1/0", "above_valence_band_eV": 1.3, "below_conduction_band_eV": 5.86}, {"charges": "0/-1", "above_valence_band_eV": 2.05, "below_conduction_band_eV": 5.1}]}, "structure": {"cell": {"a": 9.367, "b": 11.782, "c": 5.637}, "sites": [["La", "4a", 0, 0.1062, 0], ["La", "8b", 0.1929, 0.3924, 0.0357], ["Al", "4a", 0, 0.307, 0.5763], ["O", "4a", 0, 0.2875, 0.2642], ["O", "4a", 0, 0.4487, 0.6876], ["O", "8b", 0.147, 0.2418, 0.726], ["O", "8b", 0.159, 0.0107, 0.2715]], "relaxed_in": "r²SCAN", "starting_structure": "a calculated one from the Materials Project"}, "ground_state": {"method": "r²SCAN", "program": "our DFT code", "energy_above_hull_meV_per_atom": 23, "magnetic_order": "none"}, "notes_on_the_results": {"notes": ["VASP then ran DD-RSH-CAM on three of the defect's structures and on the perfect cell, with the atoms held. Those are the states that were stable in r²SCAN or might become so, and the hybrid hasn't tested any other charge. The valence-band top is the perfect cell's highest level, moved by r²SCAN's step from its k-point to the true top, and the gap of 7.2 eV is DD-RSH-CAM's by our DFT code. DD-RSH-CAM's share of exact exchange falls from 100% at short range to 26% at long range, which is the inverse of the crystal's electronic permittivity, and is half way between at 0.3 Å.", "As the Fermi level rises through the gap, the defect's charge goes from +1 to 0, then −1. (+1/0) lies 1.30 eV above the valence-band top and 5.86 eV below the conduction-band bottom. (0/−1) lies 2.05 eV above the valence-band top and 5.10 eV below the conduction-band bottom.", "Counting from the valence-band top, the study from r²SCAN's energies, in HSE06's gap of 5.8 eV, has (+1/0) at 0.05 eV; (0/−1) at 0.97 eV. That puts (+1/0) 5.75 eV and (0/−1) 4.83 eV below HSE06's conduction-band bottom.", "At a charge of −1, it has 4 O at 1.97 Å, where Al had 4 O at 1.78 Å. At a charge of 0, with one unpaired electron and 92% of the atoms' spin on two O, it has 4 O at 1.93 to 2.10 Å, where Al had 4 O at 1.78 Å. At a charge of +1, it has 4 O at 1.87 to 1.98 Å, where Al had 4 O at 1.78 Å, and lies 0.3 Å off the site, and one O atom has moved 2.2 Å off its site, and two O have formed a bond of 1.50 Å.", "At a charge of +1, DD-RSH-CAM leaves a force of 1.1 eV/Å, net of any in the perfect cell, on an atom, so that state might gain up to some tenths of an eV by relaxing.", "Much of the conduction-band bottom lies on La, whose 4f levels r²SCAN misplaces, so the defect's levels are less sure than usual.", "In the study in r²SCAN, the last hole at a charge of +1 is bound hardly more deeply, if at all, than one that traps itself in the perfect crystal, which gains at least 0.56 eV with its self-interaction avoided. So it may belong or pass to the host, and that charge may not be stable. In our tests on nine oxides of Zn, Cd or main-group metals, DD-RSH-CAM's gap was always wider than the measured one, by 0.7 eV on average. So this gap may be too wide, and levels may lie nearer one edge or both than is given."]}, "run_times": {"this_property": ["Our DFT code, r²SCAN DFPT permittivity and Born charges with their ground state (20 atoms, 32 k-points, further k-points of its own for the field's response): 16 s on 16 vCPUs (AMD EPYC).", "Our DFT code, RPA@r²SCAN dielectric matrix at one q-point with its ground state (20 atoms, 2 k-points, 1,298 empty bands, 150 eV screening cutoff): 35 s on 16 vCPUs (AMD EPYC).", "Our DFT code, DD-RSH-CAM single point (20 atoms, 16 k-points): 66 s on 16 vCPUs (AMD EPYC).", "Our DFT code, r²SCAN single point (20 atoms, 32 k-points): 15 s on 4 vCPUs (AMD EPYC).", "Our DFT code, HSE06 single point (20 atoms, 16 k-points): 80 s on 16 vCPUs (AMD EPYC).", "Our DFT code, r²SCAN single point with band energies (20 atoms, 54 k-points, bands at 4 k-points): 22 s on 4 vCPUs (AMD EPYC).", "Our DFT code, r²SCAN DFPT Γ-point phonons, permittivity and Born charges with their ground state (20 atoms, 32 k-points, further k-points of its own for the field's response): 48 s on 16 vCPUs (AMD EPYC).", "pydefect, finite-size charge corrections, 11 runs: 2 to 3 s each on 4 vCPUs (AMD EPYC), summing to 27 s.", "Its runs, timed or not, include those on the perfect crystal, and the semilocal search for the defect's structures."]}}